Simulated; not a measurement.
{"formula": "La3Al", "space_group": "P6_3/mmc", "property": "surface energy and work function", "of": {"face": "(1 0 -1 1)", "termination": "2 La, with La at 1.30 Å beneath it as cut"}, "method": {"name": "r²SCAN on a slab", "program": "dft", "known_error": "In our r²SCAN tests, work functions were 0.2 eV too low on average and up to 0.7 (37 faces of 16 crystals), and five elements' mean surface energies within 21% of measurement; compounds' are untested."}, "notes": ["The surface stress is rough: in our test on one face of a metal, it went from 0.8 to 1.9 N/m with the mesh and the thickness.", "The cut breaks 16.6 La–Al (3.31 to 3.63 Å) and 16.6 La–La (3.28 to 3.56 Å) bonds per nm², for the two new faces together.", "The slab is bare and stoichiometric. A learned potential (PET-OMat) chose its cut and starting positions, from which r²SCAN relaxed it. A reconstruction may have been missed, and no other thickness was tried."], "caution": "The crystal's structure or ground state is in some doubt; see the notes after the results.", "values": {"surface_energy_J_per_m2": 0.95, "work_function_eV": 2.71, "tensile_surface_stress_averaged_over_directions_N_per_m": 1.0, "outer_atoms_move_out_from_slab_middle_A": {"La": -0.27}}, "structure": {"cell": {"a": 7.251, "c": 5.438}, "sites": [["La", "6h", 0.8175, 0.635, 0.25], ["Al", "2c", "1/3", "2/3", 0.25]], "relaxed_in": "r²SCAN", "starting_structure": "a calculated one from the Materials Project", "slab": {"atoms": 24, "thickness_A": 12.3, "surface_cell": {"a": 7.25, "b": 9.06, "gamma": 66.4}}}, "ground_state": {"method": "r²SCAN", "program": "dft", "energy_above_hull_meV_per_atom": 0, "magnetic_order": "none"}, "notes_on_the_results": {"notes": ["The remaining notes are on the crystal's structure and ground state.", "Learned potentials relaxed some other structures of this formula and put them higher, and DFT didn't calculate them, so one may still be lower."]}, "run_times": {"this_property": ["The learned potential PET-OMat, first guess at the structure, which DFT may not use (8 atoms): 7 s on 4 vCPUs (AMD EPYC).", "The learned potential PET-OMat, screening and relaxations of candidate slabs, 3 runs (at most 112 atoms): from 28 s (1 face) to 2.9 min (12 faces) on 16 vCPUs (AMD EPYC), summing to 4.2 min.", "r²SCAN relaxation in a fixed cell, 3 runs (24 atoms, cell with vacuum): from 71 s (25 k-points, 5 steps) to 2.8 min (25 k-points, 8 steps) on 4 vCPUs, summing to 5.7 min.", "r²SCAN single point, 5 runs: from 17 s (8 atoms, 768 k-points) to 2.7 min (24 atoms, 80 k-points, cell with vacuum) on 4 vCPUs, summing to 4.8 min.", "r²SCAN single point (24 atoms, 64 k-points, cell with vacuum): 62 s on 16 vCPUs (Intel Xeon).", "Together these used 2.1 vCPU-hours.", "These runs were for 3 cuts of its faces together."]}}